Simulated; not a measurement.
{"formula": "C2H2CdIN3S", "space_group": "Pbcn", "property": "band gap", "method": {"name": "HSE06, without phonons or spin–orbit coupling, but for the values that name the coupling", "program": "dft", "known_error": "In our tests on crystals other than halides to which it gave 4 to 6 eV, HSE06 missed 14 measured band gaps by 0.4 eV on average, nearly always too narrow, and 28 edges of absorption by as much, either way."}, "notes": ["The change that spin–orbit coupling makes to the gap is from HSE06 made self-consistent with it.", "Coordinates of k are in the reciprocal axes of the conventional cell."], "values": {"band_gap_eV": 4.44, "gap_type": "indirect, but nearly direct", "valence_top_at": "zone-boundary point k = (0.5, 0, 0)", "conduction_bottom_at": "Γ", "least_direct_gap_eV": 4.46, "least_direct_gap_at": "Γ", "band_gap_with_spin_orbit_eV": 4.35, "gap_type_with_spin_orbit": "direct, or nearly so", "least_direct_gap_with_spin_orbit_eV": 4.35}, "structure": {"cell": {"a": 10.973, "b": 8.273, "c": 14.351}, "sites": [["Cd", "8d", 0.1806, 0.1917, 0.172], ["C", "8d", 0.0887, 0.004, 0.8508], ["C", "8d", 0.1219, 0.2626, 0.8382], ["N", "8d", 0.0627, 0.1508, 0.8894], ["N", "8d", 0.161, 0.0282, 0.778], ["N", "8d", 0.1814, 0.1912, 0.7705], ["H", "8d", 0.0144, 0.1693, 0.9496], ["H", "8d", 0.1206, 0.3908, 0.852], ["S", "8d", 0.0399, 0.1829, 0.3868], ["I", "8d", 0.1755, 0.4949, 0.0556]], "relaxed_in": "r²SCAN+rVV10", "starting_structure": "a measured one from the Crystallography Open Database"}, "ground_state": {"method": "r²SCAN+rVV10", "program": "dft", "energy_above_hull_meV_per_atom": 180, "band_gap_eV": 3.75, "band_gap_with_spin_orbit_eV": 3.68, "magnetic_order": "none"}, "notes_on_the_results": {"notes": ["At their nearest, the two edges' k-points lie 0.29 Å⁻¹ apart."]}, "run_times": {"this_property": ["HSE06 single point with band energies, 2 runs (80 atoms, 4 k-points): 30 s (bands at 2 k-points) and 56 s (bands at 9 k-points) on 32 vCPUs (AMD EPYC).", "HSE06+SOC single point with band energies (80 atoms, 4 k-points, bands at 2 k-points): 3.8 min on 32 vCPUs (AMD EPYC).", "Together these used 2.8 vCPU-hours."]}}